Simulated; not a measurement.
{"formula": "Rb2Pu2SnSe6", "space_group": "C2/m", "property": "plasma frequency and Fermi velocity", "method": {"name": "r²SCAN+rVV10", "program": "The DFT code and BoltzTraP2 26.3.1", "known_error": "In our tests on 28 metals, its plasma frequencies missed the measured ones by 13% in the median and were mostly too high, most of all in the magnets Fe and FeSn, at 1.7 and 2.6 times the measured."}, "notes": ["BoltzTraP2 interpolated the bands from 438 irreducible k-points. The sums over the Fermi surface are at 300 K, without spin–orbit coupling. The plasma frequency is Drude's, unscreened. All electrons are taken to have one mean free path λ, which isn't calculated. Correlations that make electrons heavier are left out.", "In reality an actinide's 5f bands are much changed by spin–orbit coupling and by correlation, which are left out, so these figures are only a rough guide wherever those bands reach the Fermi level.", "These are the figures of the magnetic order that is given, and can change much with that order.", "The remaining notes are on the crystal's structure and ground state.", "A partly filled 5f shell has several states in r²SCAN, and a calculation can end in one that is up to 0.1 eV per atom above the lowest, with another gap and another ranking of the magnetic orders.", "r²SCAN puts the filled 5f levels of plutonium too high and the empty ones too low, which can close a gap, and then makes its magnetic order unreliable.", "r²SCAN+rVV10 can give a metal moments that are too large, or that the real one lacks, and can choose the wrong order."], "caution": "Some of these results are doubtful; see the notes after them.", "values": {"plasma_frequency_eV": 0.28, "rms_fermi_velocity_1e5_m_per_s": 1.72, "resistivity_times_mean_free_path_1e-16_ohm_m2": null, "lowest_plasma_frequency_eV": 0.05, "highest_plasma_frequency_eV": 0.39, "resistivity_times_mean_free_path_along_best_axis_1e-16_ohm_m2": 613, "resistivity_times_mean_free_path_along_worst_axis_1e-16_ohm_m2": null, "spin_polarisation_of_current_percent": 100}, "structure": {"cell": {"a": 7.303, "b": 12.413, "c": 8.401, "beta": 107.13}, "sites": [["Rb", "4g", 0, 0.1711, 0], ["Pu", "4h", 0, 0.3322, 0.5], ["Sn", "2c", 0, 0, 0.5], ["Se", "4i", 0.2452, 0, 0.3105], ["Se", "8j", 0.2263, 0.158, 0.694]], "relaxed_in": "r²SCAN+rVV10", "starting_structure": "a calculated one from the Alexandria database"}, "ground_state": {"method": "r²SCAN+rVV10", "program": "dft", "energy_above_hull_meV_per_atom": 59, "magnetic_order": "ferromagnetic", "kind_of_order_is_decided_in_this_method": false}, "notes_on_the_results": {"notes": ["The plasma frequency is 0.39 eV along a, 0.29 along b and 0.05 normal to the ab plane, with a root mean square of 0.28.", "The resistivity times λ is 613 × 10⁻¹⁶ Ω m² along a, 1100 along b and 19000 normal to the ab plane, with a harmonic mean of 1200. A product of over 999 isn't given as a value, since it is only rough, and the k-mesh's noise can make it far too low.", "The mean plasma frequency is 0.28 eV for the majority spin and 0.00 eV for the minority spin, which add in squares. In these sums the two spins have 0.03 and 0.00 states per eV and atom. With one relaxation time, the current's spin polarisation is 100%, in favour of the majority spin.", "A plasma frequency under 0.2 eV may be mostly the k-mesh's noise.", "In this method it has few carriers, whose number rests on a slight overlap of the bands, so these figures are only rough.", "The remaining notes are on the crystal's structure and ground state.", "The ground state's moments on plutonium are the spins alone, without the orbital moments that spin–orbit coupling brings. The real moments on plutonium, and their order, may be quite different, or they may vanish.", "The magnetic order is undecided, since the lowest states are too close to rank with confidence.", "The ground state's bands, in r²SCAN+rVV10, touch or overlap only slightly, and that functional can close a real gap.", "Spin–orbit coupling takes the ground state's density of states at the Fermi level from 0.05 to 0.34 per eV per atom."]}, "run_times": {"this_property": ["r²SCAN+rVV10 single point with band energies, 5 runs (11 atoms, 240 k-points, spin-polarised): from 11 min (bands at 63 k-points) to 18 min (bands at 160 k-points) on 16 vCPUs (Intel Xeon), summing to 67 min.", "BoltzTraP2, band interpolation and Boltzmann transport, 3 runs (11 atoms, 7 bands): from 2 s (63 irreducible k-points) to 5 s (438 irreducible k-points) on 4 vCPUs, summing to 11 s.", "Together these used 18 vCPU-hours."]}}